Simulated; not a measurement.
{"formula": "C8H8Br2N2O3", "space_group": "Cc", "property": "refractive index and optical absorption", "method": {"name": "r²SCAN+rVV10 by independent particles, moved to HSE06's gap, without excitons, local fields, phonons or spin–orbit coupling", "program": "dft", "known_error": "In our tests on three crystals of molecules or rare-gas atoms the refractive index was 6 to 9% too high, partly because their relaxed cells are denser than the measured ones."}, "notes": ["Local fields, which are strong in a molecule or a molecular ion, would lower the index most along its bonds, and can halve the birefringence, though they hardly changed a carbonate's.", "The onsets rest on HSE06's gap, which is too narrow in such crystals, and leave out excitons, which lower a real edge and so take back much of that error, or reverse it. In our two tests, that gap lay 0.3 and 0.4 eV above the measured edge of absorption.", "Coordinates of k are in the reciprocal axes of the conventional cell.", "The remaining notes are on the crystal's structure and ground state.", "In a crystal of molecules, the gap in r²SCAN+rVV10 was typically 35 to 45% narrower than by G₀W₀ in our tests."], "values": {"refractive_index_at_long_wavelengths": 1.73, "electronic_permittivity": 2.99, "refractive_index_at_589_nm": 1.75, "refractive_index_at_589_nm_by_polarisation": {"at 33° from c": 1.71, "at 30° from a": 1.75, "along b": 1.81}, "birefringence_at_long_wavelengths": 0.092, "birefringence_at_589_nm": 0.102, "abbe_number": 38, "onset_of_direct_absorption_at_1_per_μm_eV": 3.91, "onset_above_band_gap_eV": 0.04, "onset_of_direct_absorption_at_10_per_μm_eV": 5.81, "direct_absorption_at_589_nm_per_μm": 0, "efficiency_of_an_ideal_solar_cell_0.5_μm_thick_by_direct_absorption_percent": 0.1}, "structure": {"cell": {"a": 6.517, "b": 15.88, "c": 9.658, "beta": 92.55}, "sites": [["C", "4a", 0, 0.0317, 0], ["C", "4a", 0.0797, 0.1489, 0.1498], ["C", "4a", 0.1235, 0.194, 0.9117], ["C", "4a", 0.1845, 0.2807, 0.8939], ["C", "4a", 0.231, 0.0552, 0.9938], ["C", "4a", 0.2375, 0.1476, 0.0365], ["C", "4a", 0.3943, 0.3195, 0.4434], ["C", "4a", 0.4024, 0.3861, 0.5568], ["H", "4a", 0.0485, 0.2111, 0.1911], ["H", "4a", 0.1215, 0.1064, 0.235], ["H", "4a", 0.1532, 0.162, 0.814], ["H", "4a", 0.2882, 0.0425, 0.8919], ["H", "4a", 0.2555, 0.3965, 0.603], ["H", "4a", 0.3421, 0.4566, 0.8741], ["H", "4a", 0.3894, 0.1731, 0.0611], ["H", "4a", 0.4764, 0.4819, 0.0759], ["O", "4a", 0.0868, 0.3653, 0.3345], ["O", "4a", 0.3327, 0.3317, 0.2015], ["O", "4a", 0.4216, 0.4915, 0.3675], ["N", "4a", 0.2372, 0.3491, 0.8774], ["N", "4a", 0.261, 0.3421, 0.3144], ["Br", "4a", 0.2629, 0.2166, 0.5087], ["Br", "4a", 0.4072, 0.0129, 0.6202]], "relaxed_in": "r²SCAN+rVV10", "starting_structure": "a measured one from the Crystallography Open Database"}, "ground_state": {"method": "r²SCAN+rVV10", "program": "dft", "energy_above_hull_meV_per_atom": 472, "magnetic_order": "none"}, "notes_on_the_results": {"notes": ["Every transition is moved up by 1.19 eV, which makes the least direct gap 3.89 eV, as in HSE06. That is also its band gap, to within 0.02 eV.", "The transition across r²SCAN+rVV10's least direct gap, at the zone-boundary point k = (0.5, 0.5, −0.5), is weak: its Kane energy 2|p|²/m is 0.02 eV, as a mean over polarisations. The first transition at that point whose mean Kane energy is 1 eV or more lies 2.61 eV higher.", "Some polarisation reaches 1 per μm at 3.89 eV, and at 4.71 eV all of them do, a spread of 0.82 eV. The first polarisation lies along b and the last at 23° from c, 90° apart. In between, the strongest absorption falls back to 0.88 per μm, at 4.22 eV.", "Up to 11 eV, the mean ε₂, smoothed by 0.1 eV, has 7 peaks, of which the lowest in energy and the most prominent are 0.34 at 4.4 eV, 2.1 at 6.2 eV, 1.9 at 8.3 eV and 3.7 at 9.4 eV."]}, "run_times": {"this_property": ["HSE06 single point with band energies (46 atoms, 24 k-points, bands at 3 k-points): 34 s on 32 vCPUs (AMD EPYC).", "r²SCAN+rVV10 single point with independent-particle optics (46 atoms, 45 k-points, 199 bands, k·p interpolation between the k-points): 52 s on 16 vCPUs (AMD EPYC).", "r²SCAN+rVV10 single point with independent-particle optics (46 atoms, 45 k-points, 1 k-point for the optics, 66 empty bands): 38 s on 16 vCPUs (AMD EPYC).", "Together these used 42 vCPU-minutes."]}}